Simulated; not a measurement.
{"what": "The passage of one Sn atom through monolayer h-BN with a six-atom hole (one ring) whose 6 rim atoms each carry one H.", "series": ["Metals through monolayer h-BN with a six-atom hole (one ring) whose 6 rim atoms each carry one H (the metal changes)", "Sn through openings in monolayer h-BN (the opening changes)", "Sn through sheets with a six-atom hole (one ring) whose 6 rim atoms each carry one H (the sheet changes)"], "method": "Plane-wave PAW DFT in our DFT code, with a smooth cutoff about 510 eV, Gaussian smearing of 0.01 eV, a dipole correction and a search for lower electronic states at each minimum and top. Structures, and every value that names no other method, are from r²SCAN+rVV10 on Γ alone, at its own lattice constant. The values of HSE06+rVV10, rev-vdW-DF2, RPBE are single points at those structures, and not their own minima or saddles. HSE06's rVV10 has our DFT code's own fitted damping. RPBE has no dispersion. The periodic cell is neutral, with one guest, and the sheet free-standing, with no substrate, metal film or field. Energies are static, with no zero-point or thermal terms, and with collinear spin and no spin–orbit coupling.", "search": "The learned potential PET-MAD-S 1.6 proposed the structures: it dropped the atom on up to ten spots of each face (or of one, where they're alike) and put it at 16 random places in the sheet, all within 3.5 Å of the defect's middle, and relaxed 11 ways through, of which 2 had their minima relaxed in DFT. The minima and tops given here were then relaxed in r²SCAN+rVV10, with every atom free and the cell fixed, the tops by a climbing elastic band. The atom was also dropped into the widest channel in r²SCAN+rVV10 itself. The path is the lowest over all those hops, which may be joined through copies by symmetry. Hops that looked far lower than the highest weren't climbed. No path was tried on which the atom stays behind in place of one of the sheet's, so a lower route may exist.", "lab_check": "The barriers are unchecked, as we found no measured one for a metal's passage through a known opening. Against related measurements, mostly on supported sheets or bulk crystals, r²SCAN+rVV10 missed two of our marks. Taking a top under the free atom's energy plus 0.3 eV as passable, it gave 4 of 5 reported outcomes (3 of them inferred with DFT's help), but not the only one that was blocked, Au at bilayer silica. For K on graphene it gave a binding 46% (0.46 eV) stronger, and a height just over 7% lower, than those on graphite, against marks of 25% and 7%. It met our marks on 6 bond lengths in graphene's holes (1.2% off on average; 4 are EXAFS fits of N-doped carbon powders) and on adatoms' sites and magnetism (5 of 6 right, but not Co's site).", "known_errors": "The search can miss a lower path or minimum. A second one, with other random starts and twice the effort, moved 5 of 58 random cases' barriers by over 0.1 eV: one down by 0.4 eV (53%), and four up by 8 to 14%. Another learned potential led DFT to a barrier over 0.1 eV lower in 2 of 27 (by 4 to 5%), and to such a deeper minimum in 1 of 28 (by 7% of its binding). Cells about twice as large moved 10 barriers by 0.05 eV on average (1.5% of their mean, but 45% of the smallest), and their binding energies by up to 7%, though the cases that depend most on the k-mesh weren't among them. In 4 cases VASP, on the same structures, differed by up to 0.02 eV in the barrier (at most 8%) and up to 0.13 eV in the binding energy (29% of that one).", "definitions": "A minimum counts if the guest has pulled none of the sheet's atoms from its place and lies within 4.3 Å of the defect's axis, or else only where no other was found. A landing is the lowest such one that an atom dropped from that side relaxed into, which can lie within the sheet, or at which the proposed paths stopped at over 0.5 Å from the middle on that side, if the way from there has the same top. A barrier is the path's top over that landing, so it leaves out the energy to get away again afterwards. The binding energy is the free atom's and the empty sheet's, less that of the deepest minimum that counts, which needn't lie on the path. A height is over the sheet's middle plane, as that lies about the atom. The solid metal is β-Sn.", "empty_sheet": {"cell": "B33N33H6", "unstrained_lattice_constant_A": 2.499, "faces_are_alike": true, "widest_straight_channel_radius_to_the_nuclei_A": 1.73, "buckling_A": 0.03, "cell_moment_muB": {"r²SCAN+rVV10": 0.0, "HSE06+rVV10": 0.0, "rev-vdW-DF2": 0.0, "RPBE": 0.0}, "highest_filled_and_lowest_empty_level_from_the_upper_vacuum_eV": {"r²SCAN+rVV10": [-6.09, -1.19], "HSE06+rVV10": [-6.64, -1.07]}, "about": "This is the lowest form that was found from starts near the plain cut. One whose atoms have hopped to other sites could be lower.", "largest_move_as_the_opening_relaxed_A": 0.18}, "free_atom_moment_muB": {"r²SCAN+rVV10": 2.0, "HSE06+rVV10": 2.0, "rev-vdW-DF2": 2.0, "RPBE": 2.0}, "outcome": "In r²SCAN+rVV10 the cell's moment is 2 μB at the upper landing and 0 at the top, so the barrier assumes that the spin changes freely on the way.", "energies": {"barrier_from_above_eV": {"r²SCAN+rVV10": 1.1, "HSE06+rVV10": 1.13, "rev-vdW-DF2": 0.92, "RPBE": 1.0}, "binding_energy_eV": {"r²SCAN+rVV10": 0.69, "HSE06+rVV10": 0.64, "rev-vdW-DF2": 0.63, "RPBE": 0.18}, "top_over_the_free_atom_eV": {"r²SCAN+rVV10": 0.42, "HSE06+rVV10": 0.49, "rev-vdW-DF2": 0.28, "RPBE": 0.81}, "deepest_minimum_over_the_solid_metal_eV": {"r²SCAN+rVV10": 2.7}, "top_over_the_solid_metal_eV": {"r²SCAN+rVV10": 3.81}, "deepest_minimum_over_an_adatom_on_the_perfect_sheet_eV": {"r²SCAN+rVV10": -0.13, "HSE06+rVV10": -0.11, "rev-vdW-DF2": -0.12, "RPBE": -0.14}, "top_over_an_adatom_on_the_perfect_sheet_eV": {"r²SCAN+rVV10": 0.97, "HSE06+rVV10": 1.02, "rev-vdW-DF2": 0.8, "RPBE": 0.86}}, "agreement": {"barrier_from_above": "The 4 functionals span 0.21 eV (19% of r²SCAN+rVV10's value), and agree on the sign.", "binding_energy": "The 4 functionals span 0.51 eV (74% of r²SCAN+rVV10's value), and agree on the sign.", "top_over_the_free_atom": "The 4 functionals span 0.53 eV (126% of r²SCAN+rVV10's value), and agree on the sign."}, "rates": {"about": "log₁₀ of the passages a second of an atom at the upper landing, by Arrhenius's law with an assumed, and not calculated, attempt frequency of 10¹³ per second. It leaves out getting away on the far side, and the atom's leaving by easier ways.", "at_100_C": {"r²SCAN+rVV10": -1.9, "HSE06+rVV10": -2.3, "rev-vdW-DF2": 0.6, "RPBE": -0.5, "spread_in_decades": 2.8}, "at_400_C": {"r²SCAN+rVV10": 4.8, "HSE06+rVV10": 4.5, "rev-vdW-DF2": 6.1, "RPBE": 5.5, "spread_in_decades": 1.6}}, "landing_from_above": {"height_A": 2.58, "nearest_neighbours_A": {"N": [2.55]}, "guest_hirshfeld_moment_muB": 1.66, "guest_bader_charge_e": 0.02, "largest_move_of_a_sheet_atom_A": 0.21, "cell_moment_muB": {"r²SCAN+rVV10": 2.0, "HSE06+rVV10": 2.0, "rev-vdW-DF2": 2.0, "RPBE": 2.0}, "highest_filled_and_lowest_empty_level_from_the_upper_vacuum_eV": {"r²SCAN+rVV10": [-4.02, -2.26], "HSE06+rVV10": [-4.25, -2.23]}}, "top_of_the_path": {"height_A": -0.27, "nearest_neighbours_A": {"H": [1.89], "B": [2.29]}, "guest_hirshfeld_moment_muB": 0.0, "guest_bader_charge_e": 0.47, "largest_move_of_a_sheet_atom_A": 1.53, "cell_moment_muB": {"r²SCAN+rVV10": 0.0, "HSE06+rVV10": 0.0, "rev-vdW-DF2": 0.0, "RPBE": 0.0}, "highest_filled_and_lowest_empty_level_from_the_upper_vacuum_eV": {"r²SCAN+rVV10": [-4.3, -2.09], "HSE06+rVV10": [-4.64, -1.93]}, "energy_of_bending_the_sheet_alone_eV": 2.31}, "path": {"about": "From above to below, in r²SCAN+rVV10. Energies count from the landing from above, and the images' include the smearing's entropy.", "steps": [{"minimum_eV": 0.0, "height_A": 2.58, "nearest_neighbours_A": {"N": [2.55]}}, {"hop": "climbed", "top_eV": 1.1, "images_height_A": [2.58, 2.46, 1.93, 1.58, 1.59, -0.27, -1.55, -2.44, -2.58], "images_eV": [0.0, 0.23, 0.92, 0.15, 0.14, 1.1, 0.57, 0.23, 0.0], "images_cell_moment_muB": [2.0, 2.0, 2.0, 0.0, 0.0, 0.0, 0.0, 2.0, 2.0], "its_dips_relaxed": [{"minimum_eV": 0.13, "height_A": 1.57, "nearest_neighbours_A": {"H": [1.78], "B": [2.38]}}]}, {"minimum_eV": 0.0, "height_A": -2.58, "nearest_neighbours_A": {"N": [2.55]}}], "crosses_this_far_from_the_axis_A": 0.6, "higher_paths_tops_eV": [1.32]}, "structures": {"about": "Cartesian positions in Å, from r²SCAN+rVV10, of the guest and of 24 of the sheet's atoms about its way.", "cell": [[14.996, 0.0, 0.0], [-7.498, 12.987, 0.0], [0.0, 0.0, 14.0]], "empty": ["B -1.25 3.62 0.00", "N 0.00 2.95 0.00", "B 2.51 -2.89 0.01", "N 2.56 -1.48 0.01", "B 2.53 1.46 0.01", "N 3.75 0.73 0.01", "B 1.25 3.62 0.00", "N 2.51 2.89 0.01", "B 3.76 -0.72 0.01", "N -3.75 0.73 -0.01", "B -2.51 -2.89 -0.01", "N -1.25 -3.62 -0.01", "B -3.76 -0.72 -0.01", "N -2.56 -1.48 -0.02", "B -2.53 1.46 -0.01", "N -2.51 2.89 0.00", "B 0.00 -2.92 0.00", "N 1.25 -3.62 0.00", "H 0.00 -1.73 -0.01", "H -1.69 -0.97 -0.02", "H -1.50 0.86 -0.01", "H 0.00 1.95 0.01", "H 1.50 0.86 0.01", "H 1.69 -0.97 0.02"], "landing_from_above": ["Sn -2.09 -1.21 2.60", "B -1.25 3.62 0.00", "N 0.00 2.95 0.06", "B 2.51 -2.89 0.00", "N 2.55 -1.48 0.05", "B 2.53 1.46 0.09", "N 3.75 0.73 0.08", "B 1.25 3.62 0.06", "N 2.51 2.89 0.08", "B 3.76 -0.72 0.06", "N -3.76 0.73 -0.09", "B -2.50 -2.91 0.00", "N -1.25 -3.62 -0.09", "B -3.77 -0.71 0.00", "N -2.54 -1.47 0.10", "B -2.53 1.46 -0.11", "N -2.51 2.88 -0.05", "B 0.00 -2.92 -0.11", "N 1.25 -3.61 -0.05", "H 0.00 -1.73 -0.21", "H -1.69 -0.97 -0.13", "H -1.50 0.86 -0.21", "H 0.00 1.94 0.09", "H 1.49 0.86 0.12", "H 1.68 -0.97 0.08"], "top_of_the_path": ["Sn -0.53 0.29 -0.31", "B -1.27 3.63 0.36", "N -0.01 2.98 0.69", "B 2.50 -2.88 -0.16", "N 2.54 -1.47 0.05", "B 2.61 1.49 0.74", "N 3.77 0.73 0.38", "B 1.27 3.64 0.54", "N 2.53 2.91 0.57", "B 3.75 -0.72 0.19", "N -3.76 0.73 -0.27", "B -2.51 -2.91 -0.55", "N -1.25 -3.64 -0.59", "B -3.78 -0.71 -0.43", "N -2.58 -1.47 -0.75", "B -2.49 1.44 -0.06", "N -2.49 2.89 0.16", "B 0.03 -3.00 -0.78", "N 1.26 -3.61 -0.37", "H 0.07 -1.96 -1.37", "H -2.02 -1.09 -1.50", "H -1.80 0.79 1.00", "H -0.02 2.12 1.22", "H 1.68 0.91 1.22", "H 1.66 -0.98 0.12"]}, "run_times": ["relaxation with r²SCAN+rVV10 in our DFT code (2 atoms): 4 s on 8 vCPUs (AMD EPYC).", "starting structures, relaxed by the learned potential PET-MAD-S 1.6 (72 atoms): 82 s on 4 vCPUs (AMD EPYC).", "r²SCAN+rVV10 relaxations in our DFT code, with searches for lower electronic states, 12 runs (72 to 73 atoms): 33 to 490 s each on 16 vCPUs (AMD EPYC, AMD EPYC 9755, AMD EPYC 9R45, Intel Xeon).", "a search for resting places and paths, by the learned potential PET-MAD-S 1.6 (73 atoms): 815 s on 8 vCPUs (Intel Xeon).", "r²SCAN+rVV10 climbing elastic band in our DFT code, with a search for lower electronic states at its top, 3 runs (73 atoms): 992 to 2,435 s each on 16 vCPUs (AMD EPYC).", "single points in our DFT code, with searches for lower electronic states, by r²SCAN+rVV10, rev-vdW-DF2, RPBE, 4 runs (1 to 73 atoms): 76 to 334 s each on 16 vCPUs (AMD EPYC, AMD EPYC 9755, Intel Xeon).", "HSE06+rVV10 single point in our DFT code, started from r²SCAN+rVV10's, with searches for lower electronic states, 2 runs (73 atoms): 20 to 26 s each on one H100.", "single points in our DFT code, with searches for lower electronic states, by r²SCAN+rVV10 (72 atoms): 34 s on 16 vCPUs (Intel Xeon 6975P-C).", "HSE06+rVV10 single point in our DFT code, started from r²SCAN+rVV10's, with searches for lower electronic states, 2 runs (1 to 72 atoms): 22 to 29 s each on one H200.", "r²SCAN+rVV10 relaxation of the solid metal in our DFT code (2 atoms): 38 s on 8 vCPUs (AMD EPYC)."]}